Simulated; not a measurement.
{"formula": "Gd4B3C4", "space_group": "P2/m", "property": "surface energy and work function", "of": {"face": "(0 1 0)", "terminations": ["Gd2B2C2, with Gd2BC2 at 1.83 Å beneath it as cut", "Gd2BC2, with Gd2B2C2 at 1.83 Å beneath it as cut"]}, "method": {"name": "r²SCAN on a slab", "program": "dft", "known_error": "In our r²SCAN tests on four faces of Fe and Ni, work functions were 0.25 to 1.0 eV too low, and Fe's mean surface energy matched measurement; other magnets' are untested."}, "notes": ["The slab was started in the crystal's magnetic order, and no other was tried at the face.", "The surface stress is rough: in our test on one face of a metal, it went from 0.8 to 1.9 N/m with the mesh and the thickness.", "The moments are sizes, for each element's outermost atoms, however deep those lie. Each is within a sphere whose radius is about 0.4 of its atom's shortest bond, so a change in that bond at the face changes the value by that alone.", "The slab's two sides differ, so its energy and stress are their means, and any pair of numbers is in the order of the terminations.", "The slab is bare and stoichiometric. A learned potential (PET-OMat, with Tb for Gd) chose its cut and starting positions, from which r²SCAN relaxed it, with its middle held. A reconstruction may have been missed, and no other thickness was tried.", "The remaining notes are on the crystal's structure and ground state.", "r²SCAN can choose the wrong magnetic order in a metal."], "caution": "The crystal's structure or ground state is in some doubt; see the notes after the results.", "structure": {"cell": {"a": 3.651, "b": 3.66, "c": 11.967, "beta": 97.18}, "sites": [["Gd", "2m", 0.2384, 0, 0.3466], ["Gd", "2n", 0.3522, 0.5, 0.8648], ["B", "1a", 0, 0, 0], ["B", "2n", 0.1788, 0.5, 0.5492], ["C", "2m", 0.1349, 0, 0.1208], ["C", "2n", 0.2676, 0.5, 0.6718]], "relaxed_in": "r²SCAN", "starting_structure": "a measured one from the Crystallography Open Database", "slab": {"atoms": 66, "thickness_A": 11.0, "surface_cell": {"a": 3.65, "b": 23.76, "gamma": 91.6}}}, "values": {"mean_surface_energy_J_per_m2": 1.89, "work_function_eV": [3.48, 3.55], "mean_tensile_surface_stress_averaged_over_directions_N_per_m": 0.6, "outer_atoms_move_out_from_slab_middle_A": [{"B": 0.18, "C": -0.13, "Gd": -0.06}, {"Gd": -0.09, "C": -0.17, "B": -0.03}], "moment_within_spheres_of_topmost_atoms_μB": [{"Gd": 6.93}, {"Gd": 6.96}], "their_moment_within_spheres_in_the_crystal_μB": [{"Gd": 6.87}, {"Gd": 6.96}]}, "ground_state": {"method": "r²SCAN", "program": "dft", "energy_above_hull_meV_per_atom": 5, "magnetic_order": "antiferromagnetic", "kind_of_order_is_decided_in_this_method": false}, "notes_on_the_results": {"notes": ["The cut breaks 18.5 Gd–B (2.77 to 3.07 Å), 18.5 Gd–C (2.57 to 2.61 Å) and 18.5 Gd–Gd (3.60 to 3.66 Å) bonds per nm², for the two new faces together.", "The remaining notes are on the crystal's structure and ground state.", "The crystal's relaxation began in space group P-1 with 11 atoms in the primitive cell, and ended within 0.03 Å of the higher symmetry of space group P2/m.", "The magnetic order is undecided, since the lowest states are too close to rank with confidence."]}, "run_times": {"this_property": ["The learned potential PET-OMat, first guess at the structure, which DFT may not use (22 atoms): 11 s on 4 vCPUs (AMD EPYC).", "The learned potential PET-OMat, screening and relaxations of candidate slabs, 4 runs: from 89 s (at most 96 atoms, 1 face) to 9.6 min (at most 96 atoms, 13 faces) on 16 vCPUs (AMD EPYC), summing to 17 min.", "r²SCAN relaxation in a fixed cell, 3 runs (spin-polarised, cell with vacuum): from 2.5 min (22 atoms, 100 k-points, 8 steps) to 10 min (66 atoms, 20 k-points, 7 steps) on 16 vCPUs (AMD EPYC), summing to 19 min.", "r²SCAN single point, 6 runs (spin-polarised): from 88 s (22 atoms, 858 k-points) to 13 min (66 atoms, 45 k-points, cell with vacuum) on 16 vCPUs (AMD EPYC), summing to 29 min.", "Together these used 17 vCPU-hours.", "These runs were for 3 cuts of its faces together."]}}